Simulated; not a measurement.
{"formula": "Mg5NiPd4", "space_group": "P4/mmm", "property": "magnetic moments under pressure", "method": {"name": "r²SCAN, from cells of slightly less and more volume with the shape and atoms relaxed, at 0 K", "program": "dft", "known_error": "In our tests of r²SCAN on three strongly magnetic metals, the net moment's fall with pressure was within 12% of the measured one in two of them, but three times too small in YFe₂, and in 29 crystals whose d ln m/d ln V was 1 or more, another meta-GGA found no magnetic order in half, and typically differed by a factor of two in the rest."}, "caution": "The crystal's structure or ground state is in some doubt; see the notes after the results.", "structure": {"cell": {"a": 3.041, "c": 16.537}, "sites": [["Mg", "1a", 0, 0, 0], ["Mg", "2g", 0, 0, 0.2049], ["Mg", "2g", 0, 0, 0.4077], ["Ni", "1d", 0.5, 0.5, 0.5], ["Pd", "2h", 0.5, 0.5, 0.1027], ["Pd", "2h", 0.5, 0.5, 0.3068]], "relaxed_in": "r²SCAN", "starting_structure": "a calculated one from the Alexandria database"}, "values": {"log_moment_slope_with_log_volume": null, "hydrostatic_bulk_modulus_GPa": 103}, "ground_state": {"method": "r²SCAN", "program": "dft", "energy_above_hull_meV_per_atom": 16, "magnetic_order": "ferromagnetic", "kind_of_order_is_decided_in_this_method": false}, "notes_on_the_results": {"notes": ["With 2% less and more volume (steps of 0.02 in ln V), and the shape and atoms relaxed, in the same magnetic order, the pressure changes by +2.16 and −1.97 GPa, which is a bulk modulus of 103 GPa. Each 1% of volume changes a by 0.34% and c by 0.32%.", "The moments are too weak for a slope, at 0.037 μB per atom. From the squeezed cell to the stretched one, the integral of the spin density's size is 0.035, 0.037 and 0.039 μB per atom.", "The remaining notes are on the crystal's structure and ground state.", "The magnetic order is undecided, since the lowest states are too close to rank with confidence. DFT often gives a metal weak moments that the real one lacks, so this one's may not be real."]}, "run_times": {"this_property": ["r²SCAN relaxation in a fixed cell, 7 runs (10 atoms, 576 k-points, spin-polarised): from 15 s (1 step) to 36 s (3 steps) on 16 vCPUs (AMD EPYC), summing to 2.6 min."]}}